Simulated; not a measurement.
{"formula": "Ba1.5Ca0.5CuO3", "space_group": "Immm", "property": "random alloy", "of": {"alloy": "(Ba1-xCax)2CuO3", "x": 0.25}, "method": {"name": "r²SCAN on a special quasirandom cell of 60 atoms, at 0 K and without the entropy of mixing; the gap is HSE06's without spin–orbit coupling, from that cell's highest filled level to its lowest empty one", "program": "The DFT code, and icet 4.0 for the arrangement", "known_error": "In our tests on nine magnetic oxides of copper, HSE06's gap was always wider than the measured one, by 1.4 eV on average."}, "notes": ["The gap is that of one small arrangement, whose outermost levels may lie on a few atoms, so it can differ in a larger cell.", "Without a U, r²SCAN's gap in a compound with moments on an open d shell can be several times too narrow, or missing.", "r²SCAN can choose the wrong magnetic order for an end member, or give one to a crystal that really has none.", "The distances are means over each shared site's 7 nearest atoms.", "The formation energy is relative to bcc Ba, fcc Ca, fcc Cu and O₂ molecules."], "values": {"band_gap_eV": 2.64, "mixing_energy_meV_per_atom": 41.8, "interaction_parameter_eV_per_shared_site": 0.669, "formation_energy_eV_per_atom": -2.204, "net_spin_moment_μB_per_atom": 0.0, "mean_sizes_of_spin_moments_in_atomic_spheres_μB": {"Cu": 0.42}, "density_g_per_cm3": 5.86, "volume_Å3_per_atom": 15.93, "volume_above_vegards_law_percent": 0.9, "mean_nearest_neighbour_distances_Å": {"Ba–O": 2.73, "Ca–O": 2.57}}, "structure": {"cell": {"a": 3.686, "b": 4.034, "c": 12.857}, "sites": [[{"Ba": 0.75, "Ca": 0.25}, "4i", 0, 0, 0.354], ["Cu", "2a", 0, 0, 0], ["O", "2d", 0.5, 0, 0.5], ["O", "4i", 0, 0, 0.15]], "relaxed_in": "r²SCAN", "starting_structure": "one between the relaxed Ba2CuO3 and Ca2CuO3, both begun in the structure of Ba2CuO3, which is a calculated one from the Materials Project"}, "ground_state": {"method": "r²SCAN", "program": "dft", "energy_above_hull_meV_per_atom": 48}, "notes_on_the_results": {"notes": ["Among measured and predicted phases the hull is of Ba2CuO3 (Immm), BaCuO2 (Cmcm) and CaO (Fm-3m), and lies 6 meV per atom below the end members in this structure, from which the mixing energy is taken.", "The cell's spins were started in the antiferromagnetic order that was found for Ba2CuO3. No other start was tried, so a lower state may exist, and a real alloy's spins may be disordered. The mixing energy is taken from each end member's own lowest state, which for Ca2CuO3 is antiferromagnetic.", "The structure is the supercell's average, in Ba2CuO3's symmetry, and the atoms lie up to 0.39 Å from its sites. A learned potential took the relaxation's first steps, and DFT finished it."]}, "run_times": {"this_property": ["r²SCAN single point, 7 runs: from 7 s (6 atoms, 120 k-points, spin-polarised) to 41 s (12 atoms, 144 k-points, spin-polarised, light settings) on 4 vCPUs (Intel Xeon), summing to 2.4 min.", "r²SCAN single point, 4 runs (12 atoms, spin-polarised): from 6 s (144 k-points, light settings) to 26 s (200 k-points) on 16 vCPUs (Intel Xeon), summing to 47 s.", "r²SCAN relaxation, 2 runs (6 atoms, 392 k-points): 10 s (5 steps) and 19 s (4 steps) on 4 vCPUs (Intel Xeon).", "r²SCAN relaxation, 2 runs (spin-polarised, 6 steps): 7 s (12 atoms, 90 k-points) and 22 s (6 atoms, 392 k-points) on 16 vCPUs (Intel Xeon).", "r²SCAN relaxation (12 atoms, 90 k-points, spin-polarised, 7 steps): 3.6 min on 16 vCPUs (Intel Xeon).", "r²SCAN single point, 2 runs (12 atoms, 200 k-points, spin-polarised): 56 to 86 s each on 16 vCPUs (Intel Xeon).", "r²SCAN single point with band energies, 2 runs (12 atoms, 200 k-points, spin-polarised): 9 s (bands at 41 k-points) and 18 s (bands at 96 k-points) on 16 vCPUs (Intel Xeon).", "The learned potential PET-MAD, first guess at the structure, which DFT may not use (6 atoms): 13 s on 4 vCPUs (AMD EPYC).", "r²SCAN single point, 12 runs: from 7 s (6 atoms, 392 k-points, light settings) to 19 s (12 atoms, 196 k-points, spin-polarised, light settings) on 4 vCPUs (AMD EPYC), summing to 2.0 min.", "r²SCAN single point, 6 runs (spin-polarised): from 7 s (12 atoms, 200 k-points, light settings) to 2.6 min (60 atoms, 48 k-points) on 16 vCPUs (AMD EPYC), summing to 3.6 min.", "r²SCAN relaxation, 2 runs (6 atoms): 10 s (240 k-points, 6 steps) and 13 s (480 k-points, 5 steps) on 4 vCPUs (AMD EPYC).", "r²SCAN relaxation, 6 runs: from 8 s (6 atoms, 480 k-points, spin-polarised, 6 steps) to 4.2 min (60 atoms, 36 k-points, spin-polarised, 6 steps) on 16 vCPUs (AMD EPYC), summing to 5.0 min.", "r²SCAN single point with band energies, 5 runs (spin-polarised): from 12 s (12 atoms, 288 k-points, bands at 54 k-points) to 7.0 min (60 atoms, 48 k-points, bands at 86 k-points) on 16 vCPUs (AMD EPYC), summing to 18 min.", "The learned potential PET-OMat, relaxations of the shaken end members, with the choice of their supercell (60 atoms): 32 s on 4 vCPUs (AMD EPYC).", "icet and the learned potential PET-OMat, search for a special quasirandom structure, and its relaxation to start DFT from (60 atoms): 53 s on 4 vCPUs (AMD EPYC).", "HSE06 single point with band energies (60 atoms, 6 k-points, bands at 3 k-points, spin-polarised): 2.5 min on 32 vCPUs (AMD EPYC).", "Together these used 11 vCPU-hours.", "Its runs, timed or not, include those on its pure end members."]}}